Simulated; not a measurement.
{"formula": "InGaO3", "space_group": "P6_3/mmc", "property": "refractive index and optical absorption", "method": {"name": "r²SCAN by independent particles, moved to HSE06's gap, without excitons, local fields, phonons or spin–orbit coupling", "program": "dft", "known_error": "In our tests on 54 crystals with direct gaps over 1.2 eV, it missed the refractive index measured below the gap by 3% on average, while Abbe numbers were about a quarter too high, and absorption near the edge was often only half the measured."}, "notes": ["The onsets share the error of HSE06's gap. In our tests on 31 oxides and halides of Zn, Cd, Ga, In, Ge, Sn or Sb, HSE06's gap was nearly always narrower than the measured one, by 0.55 eV on average.", "The remaining notes are on the crystal's structure and ground state.", "The gap of an oxide of Zn, Cd, In or tetravalent Sn in r²SCAN is often half the real one."], "structure": {"cell": {"a": 3.321, "c": 12.046}, "sites": [["In", "2a", 0, 0, 0], ["Ga", "2c", "1/3", "2/3", 0.25], ["O", "2b", 0, 0, 0.25], ["O", "4f", "1/3", "2/3", 0.0875]], "relaxed_in": "r²SCAN", "starting_structure": "a measured one from the Crystallography Open Database"}, "values": {"refractive_index_at_long_wavelengths": 1.94, "electronic_permittivity": 3.76, "refractive_index_at_589_nm": 1.98, "refractive_index_at_589_nm_by_polarisation": {"across c": 1.98, "along c": 1.97}, "birefringence_at_long_wavelengths": 0.022, "birefringence_at_589_nm": 0.013, "abbe_number": 30, "onset_of_direct_absorption_at_1_per_μm_eV": 3.54, "onset_above_band_gap_eV": 0.26, "onset_of_direct_absorption_at_10_per_μm_eV": 4.55, "direct_absorption_at_589_nm_per_μm": 0, "efficiency_of_an_ideal_solar_cell_0.5_μm_thick_by_direct_absorption_percent": 0.9}, "ground_state": {"method": "r²SCAN", "program": "dft", "energy_above_hull_meV_per_atom": 0, "magnetic_order": "none"}, "notes_on_the_results": {"notes": ["Every transition is moved up by 1.05 eV, which makes the least direct gap 3.51 eV, as in HSE06. The band gap in HSE06 is 3.28 eV, and without phonons nothing is absorbed between the two.", "The transition across r²SCAN's least direct gap, at Γ, is allowed: its Kane energy 2|p|²/m is 3.1 eV, as a mean over polarisations (0.00 across c and 9.4 along c).", "Some polarisation reaches 1 per μm at 3.51 eV, and at 4.10 eV all of them do, a spread of 0.59 eV. By axis, it is first reached at 4.10 eV across c and 3.51 eV along c."]}, "run_times": {"this_property": ["HSE06 single point with band energies (10 atoms, 98 k-points, bands at 2 k-points): 71 s on 16 vCPUs (AMD EPYC).", "r²SCAN single point with independent-particle optics, 2 runs (10 atoms, 243 k-points): 5 s (1 k-point for the optics, 15 empty bands) and 2.0 min (28 empty bands) on 4 vCPUs (AMD EPYC).", "Together these used 27 vCPU-minutes."]}}